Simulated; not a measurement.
{"formula": "BaMnUO6", "space_group": "P312", "property": "band gap", "method": {"name": "HSE06, without phonons or spin–orbit coupling, but for the values that name the coupling", "program": "dft", "known_error": "In our tests on 44 magnetic insulators of 3d metals, HSE06 missed the measured gap, mostly an edge of absorption, by 0.7 eV on average, and was usually too wide."}, "notes": ["The least direct gap is taken within one spin.", "HSE06's band edges were sought on its k-mesh, at points where the ground state's bands lie at or near their edges, and where its own levels pointed to a narrower gap. So a place that symmetry doesn't fix is usually taken from those bands, and is only rough.", "Excitations within a partly filled d shell can absorb light far below this gap.", "That is with the moments along c, and is only an estimate, since a magnet's band edges may be other states in the two methods.", "Coordinates of k are in the reciprocal axes of the conventional cell.", "The remaining notes are on the crystal's structure and ground state.", "r²SCAN+U can choose the wrong magnetic order, or give one to a crystal that really has none."], "caution": "The crystal's structure or ground state is in some doubt; see the notes after the results.", "structure": {"cell": {"a": 5.351, "c": 5.737}, "sites": [["Ba", "1a", 0, 0, 0], ["Mn", "1d", "1/3", "2/3", 0.5], ["U", "1f", "2/3", "1/3", 0.5], ["O", "6l", 0.0229, 0.3901, 0.689]], "relaxed_in": "r²SCAN+U (U = 1.7 eV on Mn and 1 eV on uranium)", "starting_structure": "a calculated one from the Alexandria database"}, "values": {"band_gap_eV": 3.57, "gap_type": "between opposite spins", "valence_top_at": "Γ", "conduction_bottom_at": "A", "least_direct_gap_eV": 3.64, "least_direct_gap_at": "near k = (0, 0, 0.43)", "band_gap_with_spin_orbit_eV": 3.17, "sizes_of_the_largest_moments_within_atomic_spheres_μB": {"Mn": 2.64}}, "ground_state": {"method": "r²SCAN+U", "program": "dft", "energy_above_hull_meV_per_atom": 57, "band_gap_eV": 2.38, "band_gap_with_spin_orbit_eV": 1.98, "magnetic_order": "ferromagnetic", "kind_of_order_is_decided_in_this_method": false}, "notes_on_the_results": {"notes": ["The valence top is in the minority spin, and the conduction bottom in the other.", "The gap with spin–orbit coupling is HSE06's, less the 0.40 eV that the coupling takes from the gap in r²SCAN+U on this structure.", "The remaining notes are on the crystal's structure and ground state.", "The magnetic order is undecided, since the lowest states are too close to rank with confidence.", "The gap depends on the order: in r²SCAN+U and on the same k-points, another state, with opposed spins and no net moment, has a gap that is 0.08 eV wider."]}, "run_times": {"this_property": ["HSE06 single point with band energies (9 atoms, 4×4×4 k-mesh, bands at 4 k-points, spin-polarised): 79 s on 16 vCPUs (Intel Xeon)."]}}